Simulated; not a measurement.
{"formula": "RbLi3(NO3)4", "space_group": "R32", "property": "electric field gradients and quadrupole couplings", "method": {"name": "r²SCAN", "program": "dft", "known_error": "In our tests on 74 crystals, 83 quadrupole couplings of various elements lay typically 10% from the measured ones, and within 25% four times in five, though small ones can be far off."}, "notes": ["The gradients are for atoms at rest. Vzz is the tensor's principal value of largest size. A coupling is the size of eQVzz/h, for the isotope's tabulated quadrupole moment Q (Stone, IAEA, INDC(NDS)-0833, 2021). A site's number counts its element's sites in the structure's order.", "The remaining notes are on the crystal's structure and ground state.", "The gap in r²SCAN is typically 20 to 30% too narrow, by our tests."], "caution": "Some of these results are doubtful; see the notes after them.", "structure": {"cell": {"a": 9.78, "c": 8.375}, "sites": [["Rb", "3a", 0, 0, 0], ["Li", "9d", 0.5381, 0, 0], ["N", "3b", 0, 0, 0.5], ["N", "9e", 0.4564, 0, 0.5], ["O", "9e", 0.5857, 0, 0.5], ["O", "9e", 0.8717, 0, 0.5], ["O", "18f", -0.0001, 0.2122, 0.7917]], "relaxed_in": "r²SCAN", "starting_structure": "a calculated one from the Alexandria database"}, "values": {"sites": {"Rb": {"Vzz_1e21_V_per_m2": -6.12, "asymmetry": 0.0, "isotope": "87Rb", "quadrupole_coupling_size_MHz": 19.8, "highest_NQR_line_MHz": 9.88}, "Li": {"Vzz_1e21_V_per_m2": 0.044, "asymmetry": 0.39, "isotope": "7Li", "quadrupole_coupling_size_MHz": 0.042, "highest_NQR_line_MHz": 0.022}, "N1": {"Vzz_1e21_V_per_m2": -0.41, "asymmetry": 0.0, "Vzz_axis": "along c", "isotope": "14N", "quadrupole_coupling_size_MHz": 0.203, "highest_NQR_line_MHz": 0.152}, "N2": {"Vzz_1e21_V_per_m2": -0.53, "asymmetry": 0.17, "Vzz_axis": "along c", "isotope": "14N", "quadrupole_coupling_size_MHz": 0.262, "highest_NQR_line_MHz": 0.208}, "O1": {"Vzz_1e21_V_per_m2": 22.2, "asymmetry": 0.78, "isotope": "17O", "quadrupole_coupling_size_MHz": 13.7, "highest_NQR_line_MHz": 3.76}, "O2": {"Vzz_1e21_V_per_m2": 22.0, "asymmetry": 0.89, "isotope": "17O", "quadrupole_coupling_size_MHz": 13.6, "highest_NQR_line_MHz": 3.67}, "O3": {"Vzz_1e21_V_per_m2": 21.7, "asymmetry": 0.91, "isotope": "17O", "quadrupole_coupling_size_MHz": 13.4, "highest_NQR_line_MHz": 3.6}}}, "ground_state": {"method": "r²SCAN", "program": "dft", "energy_above_hull_meV_per_atom": 46, "magnetic_order": "none"}, "notes_on_the_results": {"notes": ["By Löwdin's projections, N1's p orbital along the axis of Vzz holds 1.15 electrons, and the two across it 0.98 each on average; N2's p orbital along the axis of Vzz holds 1.15 electrons, and the two across it 0.99 each on average. These counts move charge from anions to cations, so they compare only between sites with like neighbours, and to about 0.03 electron. In our tests an imbalance of under 0.2 electron followed the gradient poorly.", "Where the asymmetry is near 1, Vzz's sign and axis say little."]}, "run_times": {"this_property": ["r²SCAN single point with electric field gradients (20 atoms, 176 k-points): 31 s on 4 vCPUs (Intel Xeon).", "r²SCAN single point (20 atoms, 176 k-points): 39 s on 4 vCPUs (Intel Xeon).", "Together these used 4.7 vCPU-minutes."]}}